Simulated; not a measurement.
{"formula": "BaCuCoF6", "space_group": "C2", "property": "band gap and magnetic moments under pressure", "method": {"name": "r²SCAN+U (U = 2.3 eV on Co), from cells of slightly less and more volume with the shape and atoms relaxed, at 0 K", "program": "dft", "known_error": "In our tests of r²SCAN on nine mostly stiff crystals without moments, the gap's dE/d ln V was on average 1.0 eV from the measured one and its dE/dP 7 meV per GPa, though a soft crystal's error per GPa can be many times that, and those tests say nothing of a magnet's slopes."}, "notes": ["The remaining notes are on the crystal's structure and ground state.", "r²SCAN+U can choose the wrong magnetic order, or give one to a crystal that really has none."], "caution": "Some of these results are doubtful; see the notes after them.", "values": {"gap_slope_with_pressure_meV_per_GPa": -9.9, "gap_slope_with_log_volume_eV": 0.61, "least_direct_gap_slope_with_log_volume_eV": 0.58, "log_moment_slope_with_log_volume": 0.02, "hydrostatic_bulk_modulus_GPa": 61.5}, "structure": {"cell": {"a": 5.585, "b": 8.995, "c": 5.589, "beta": 92.92}, "sites": [["Ba", "2a", 0, 0, 0], ["Cu", "2b", 0, 0.6809, 0.5], ["Co", "2b", 0, 0.3393, 0.5], ["F", "4c", 0.138, 0.5218, 0.688], ["F", "4c", 0.1752, 0.2085, 0.7382], ["F", "4c", 0.1843, 0.8271, 0.6789]], "relaxed_in": "r²SCAN+U (U = 2.3 eV on Co)", "starting_structure": "a calculated one from the Alexandria database"}, "ground_state": {"method": "r²SCAN+U", "program": "dft", "energy_above_hull_meV_per_atom": 41, "band_gap_eV": 1.59, "magnetic_order": "antiferromagnetic"}, "notes_on_the_results": {"notes": ["With 2% less and more volume (steps of 0.02 in ln V), and the shape and atoms relaxed, in the same magnetic order, the pressure changes by +1.29 and −1.17 GPa, which is a bulk modulus of 61.5 GPa. Each 1% of volume changes a by 0.31%, b by 0.31% and c by 0.37%, and the angles too.", "The r²SCAN+U gap changes by −11 meV when squeezed and by +13 meV when stretched, so dE/d ln V is 0.61 eV and dE/dP is −9.9 meV per GPa.", "The least direct gap changes by −10 meV when squeezed and by +13 meV when stretched, so its dE/d ln V is 0.58 eV and its dE/dP is −9.5 meV per GPa.", "The integral of the spin density's size, which is 0.45 μB per atom, changes by −0.04% when squeezed and by +0.04% when stretched, so d ln m/d ln V is 0.02.", "A slope of under 1 eV in the volume is within the method's error, so even its sign is unsure.", "The remaining notes are on the crystal's structure and ground state.", "The crystal has moments on Cu, which has no U, and in our tests on such compounds the gap in r²SCAN+U was typically a third of HSE06's."]}, "run_times": {"this_property": ["r²SCAN+U relaxation in a fixed cell, 7 runs (18 atoms, 147 k-points, spin-polarised): from 36 s (2 steps) to 1.7 min (4 steps) on 16 vCPUs (AMD EPYC), summing to 7.5 min.", "r²SCAN+U single point with band energies, 3 runs (18 atoms, 147 k-points, spin-polarised): from 40 s (bands at 59 k-points) to 75 s (bands at 60 k-points) on 16 vCPUs (AMD EPYC), summing to 2.7 min.", "Together these used 2.7 vCPU-hours."]}}